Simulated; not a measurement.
{"formula": "Cu3VS4", "space_group": "P-43m", "property": "point defect", "of": {"defect": "Fe on Cu's site"}, "method": {"name": "r²SCAN supercell at one k-point, searched from several starting structures in PBEsol, corrected for its size, and set against HSE06's band edges", "program": "VASP 6.6.1, with our DFT code for the band edges and the permittivity, and pydefect 0.10.1 for the correction", "known_error": "Twenty-nine levels of Ti to Cu, nearly all in tetrahedral semiconductors, were 0.2 eV from measured ones on average, but both in gaps of over 3.5 eV were 0.8 too high; formation energies were 0.5 eV off for Schottky and Frenkel pairs, nearly all in halides, and a like calculation of neutral oxygen vacancies was 0.8 eV off."}, "notes": ["Where Fe has a partly filled d or f shell, its levels are less sure, since r²SCAN misplaces such a shell.", "The remaining notes are on the crystal's structure and ground state.", "r²SCAN puts Cu's and Ag's filled d levels too high, so such a compound's gap is typically 0.6 to 1.1 eV too narrow, and can close."], "caution": "Some of these results are doubtful; see the notes after them.", "structure": {"cell": {"a": 5.375}, "sites": [["Cu", "3c", 0, 0.5, 0.5], ["V", "1b", 0.5, 0.5, 0.5], ["S", "4e", 0.2632, 0.2632, 0.2632]], "relaxed_in": "r²SCAN", "starting_structure": "a measured one from the Crystallography Open Database"}, "values": {"host_band_gap_eV": 2.04, "stable_charges": [1, 0, -1], "transition_levels": [{"charges": "+1/0", "above_valence_band_eV": 0.27, "below_conduction_band_eV": 1.77}, {"charges": "0/-1", "above_valence_band_eV": 1.87, "below_conduction_band_eV": 0.16}], "formation_energy_with_fermi_level_at_valence_band_top_eV": {"+1": -0.21, "0": 0.05, "-1": 1.93}, "formation_energy_with_fermi_level_in_mid_gap_eV": 0.05, "growth_for_these_energies": {"favours_the_defect": "most", "chemical_potentials_from_elements_at_0_K_eV": {"Fe": -0.16, "Cu": 0.0}, "in_equilibrium_with": ["elemental Cu", "solid V₃S₄ from the Materials Project", "solid CuFe₂S₃ from the Materials Project"]}, "unpaired_electrons": {"+1": 4, "0": 3, "-1": 2}, "capture_of_a_carrier": {"charge_before": 1, "captures": "electron", "zero_phonon_line_eV": 1.77, "relaxation_energy_eV": 0.03, "mean_phonon_energy_meV": null, "huang_rhys_factor": null, "classical_barrier_to_nonradiative_capture_eV": null, "emission_peak_if_radiative_eV": 1.74, "emission_width_at_300_K_eV": 0.09}}, "ground_state": {"method": "r²SCAN", "program": "our DFT code", "energy_above_hull_meV_per_atom": 0, "magnetic_order": "none"}, "notes_on_the_results": {"notes": ["Charges from +3 to −1 were calculated, in a supercell of 64 atoms whose images lie 10.8 Å apart. There, at one mean-value k-point, away from Γ, VASP relaxed 23 defect structures with PBEsol, and then, with r²SCAN, the best at each charge that the defect held. A relaxation stops, often at its first step in the second functional, once it is predicted to gain under 4 meV more in the first or 8 meV in the second, and that gain is counted. One that runs out of steps may have up to 50 meV left. The size correction (after Kumagai and Oba) uses a static permittivity of 7.2.", "Aligned by the mean electrostatic potential, HSE06's valence-band top lies 0.58 eV below r²SCAN's, and its conduction-band bottom 0.26 eV above r²SCAN's, whose gap is 1.20 eV with the supercell's settings. Unless it is said below, a deep level stays put while those edges move, so its depth changes by that edge's shift.", "At a charge of +1, with four unpaired electrons and 83% of the atoms' spin on one Fe, it has 4 S at 2.30 Å and 2 V at 2.72 Å, where Cu had 4 S at 2.29 Å and 2 V at 2.69 Å. At a charge of 0, with three unpaired electrons and 76% of the atoms' spin on one Fe, it has 4 S at 2.29 Å and 2 V at 2.70 Å, where Cu had 4 S at 2.29 Å and 2 V at 2.69 Å. At a charge of −1, with two unpaired electrons and 62% of the atoms' spin on one Fe, it has 4 S at 2.28 Å and 2 V at 2.69 Å, where Cu had 4 S at 2.29 Å and 2 V at 2.69 Å.", "At a charge of +1 the defect can capture an electron from the conduction-band bottom, which frees 1.77 eV. The atoms then move, by 0.2 amu^½ Å in mass-weighted distance, and give 0.03 eV to phonons, so the emission peaks at 1.74 eV. They relax too little within the cell for the phonons' energy to be told from noise, but by a classical estimate the band is 0.09 eV wide at half its height at 300 K. As it came, that energy is 44 meV, for a Huang–Rhys factor of 0.6, which is only for information. The two states' parabolas cross 28.8 eV up, which is the classical barrier to capture without light. Any error in HSE06's gap passes into these energies. This isn't the light of a transition within Fe's own d or f shells, which wasn't calculated. With so little relaxation the barrier can't be told from noise either. In our tests in GaN, this method's emission peaks were 0.15 to 0.9 eV too low.", "With the Fermi level at the valence-band top, the formation energy is 2.60 eV at a charge of +3. By these runs that charge is never stable, and in a larger cell the defect may not keep it.", "With the Fermi level less than 0.21 eV above the valence-band top, or less than 0.11 eV below the conduction-band bottom, its energy is below zero, so it would form until it had pushed the Fermi level back.", "The level (+1/0) lies inside r²SCAN's own valence band, and would leave the gap if it moved with that edge to HSE06's. The level (0/−1) lies inside r²SCAN's own conduction band, and would leave the gap if it moved with that edge to HSE06's. Only the nearest neighbours are listed, so longer bonds may be left out."]}, "run_times": {"this_property": ["Our DFT code, r²SCAN single point (8 atoms, 54 k-points): 7 s on 4 vCPUs (AMD EPYC).", "Our DFT code, HSE06 single point with band energies (8 atoms, 5×5×5 k-mesh, bands at 4 k-points): 64 s on 16 vCPUs (AMD EPYC).", "Our DFT code, r²SCAN single point with band energies (8 atoms, 128 k-points, bands at 4 k-points): 7 s on 4 vCPUs (AMD EPYC).", "Our DFT code, r²SCAN DFPT Γ-point phonons, permittivity and Born charges with their ground state (8 atoms, 5×5×5 k-mesh, further k-points of its own for the field's response): 19 s on 16 vCPUs (AMD EPYC).", "pydefect, finite-size charge corrections, 23 runs: 2 to 5 s each on 4 vCPUs, summing to 64 s.", "Its runs, timed or not, include those on the perfect crystal, and any on an element, but not those behind its hull of competing phases."]}}